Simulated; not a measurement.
{"series": "Loss of I from RhIₙ as a radical, in the gas", "what_changes": "the number of ligands, n", "about": "These values are gathered from the members' own records, and the series may have further members that aren't given here. A pair of members is compared in the methods that have both. The methods disagree on it if two put it in opposite orders, each by more than any stated margin, and it's otherwise too close to tell if one is within that margin. Signs are counted likewise. A percentage is null where the mean size is within the margin. Agreement between methods doesn't show that they're right.", "quantities": [{"quantity": "the reaction's enthalpy at 298 K, in kJ/mol", "methods_and_checks": ["Single points, in Gaussian bases, on PBE0-D3(BJ) structures, with shared vibrational and spin–orbit terms. CCSD(T) is in a triple-zeta basis, with MP2's correction to quadruple zeta. A member may never have been made. The check that follows covers only the members that are marked as within it. On 30 measured transition metals' bond enthalpies (nearly all to F, Cl or methyl, and none of them to Zr or Hf), ωB97M-V is off by a mean of 18 kJ/mol (4.8%), and passes the marks that were set beforehand."], "members": [{"member": "RhI3", "note": "ωB97M-V's reaction energy is 42 kJ/mol below CCSD(T)'s 225 (both electronic), so the main value is unsure. In ωB97M-V the doublet of RhI2 is only 4 kJ/mol higher, which is too little to be sure of its spin. CCSD(T) is unsure for RhI2, whose T1 diagnostic is 0.044. The DFT code warned of RhI2 in CCSD(T) (reference not lowest), so that method's value is less sure.", "ωB97M-V": 144.5, "PBE0-D3(BJ)": 161.8, "r²SCAN-D4": 176.5, "ωB97M(2)": 195.8, "CCSD(T)": 187.0}, {"member": "RhI2", "note": "ωB97M-V's reaction energy is 27 kJ/mol below CCSD(T)'s 216 (both electronic), so the main value is unsure. In ωB97M-V the doublet of RhI2 is only 4 kJ/mol higher, which is too little to be sure of its spin. RhI has a degenerate ground state, whose spin–orbit lowering (about 14 kJ/mol to first order) is treated only roughly, and may be missed in part or wholly. Every method shares that error. CCSD(T) is unsure for RhI2, whose T1 diagnostic is 0.044. The DFT code warned of RhI2 in CCSD(T) (reference not lowest), so that method's value is less sure. Its own record has more doubts.", "ωB97M-V": 163.4, "PBE0-D3(BJ)": 198.4, "r²SCAN-D4": 226.0, "ωB97M(2)": 193.9, "CCSD(T)": 190.3}, {"member": "RhI", "note": "ωB97M-V's reaction energy is 37 kJ/mol below CCSD(T)'s 327 (both electronic), so the main value is unsure. RhI has a degenerate ground state, whose spin–orbit lowering (about 14 kJ/mol to first order) is treated only roughly, and may be missed in part or wholly. Every method shares that error. In ωB97M-V, Rh is a mixture of spins (⟨S²⟩ is 0.85, against 0.75 for a pure doublet), and its energy isn't corrected for that. Rh has a degenerate ground state, whose spin–orbit lowering (about 13 kJ/mol to first order) is treated only roughly, and may be missed in part or wholly. Every method shares that error. The methods disagree on the spin of Rh: the quartet is lower in PBE0-D3(BJ) and r²SCAN-D4 and ωB97M(2). Every value is for the doublet. The DFT code warned of Rh in CCSD(T) (excited root, other roots), so that method's value is less sure. Its own record has more doubts.", "ωB97M-V": 260.2, "PBE0-D3(BJ)": 285.6, "r²SCAN-D4": 297.1, "ωB97M(2)": 285.4, "CCSD(T)": 296.8}], "agreement": {"margin": 4.0, "all methods": {"on_each_member's_sign": {"agree": 3, "disagree": 0}, "on_each_pair's_order": {"agree": 2, "disagree": 0, "too_close_to_tell": 1}}, "PBE0-D3(BJ) against ωB97M-V": {"on_each_member's_sign": {"agree": 3, "disagree": 0}, "on_each_pair's_order": {"agree": 3, "disagree": 0}, "mean_difference": 25.9, "mean_absolute_difference_as_percent_of_the_mean_size": 13.7, "mean_absolute_difference_in_changes_between_members_as_percent_of_their_mean_size": 15.3}, "r²SCAN-D4 against ωB97M-V": {"on_each_member's_sign": {"agree": 3, "disagree": 0}, "on_each_pair's_order": {"agree": 3, "disagree": 0}, "mean_difference": 43.8, "mean_absolute_difference_as_percent_of_the_mean_size": 23.1, "mean_absolute_difference_in_changes_between_members_as_percent_of_their_mean_size": 26.4}, "ωB97M(2) against ωB97M-V": {"on_each_member's_sign": {"agree": 3, "disagree": 0}, "on_each_pair's_order": {"agree": 2, "disagree": 0, "too_close_to_tell": 1}, "mean_difference": 35.7, "mean_absolute_difference_as_percent_of_the_mean_size": 18.8, "mean_absolute_difference_in_changes_between_members_as_percent_of_their_mean_size": 22.6}, "CCSD(T) against ωB97M-V": {"on_each_member's_sign": {"agree": 3, "disagree": 0}, "on_each_pair's_order": {"agree": 2, "disagree": 0, "too_close_to_tell": 1}, "mean_difference": 35.3, "mean_absolute_difference_as_percent_of_the_mean_size": 18.7, "mean_absolute_difference_in_changes_between_members_as_percent_of_their_mean_size": 13.5}}}, {"quantity": "the length of the bond that breaks, in Å", "methods_and_checks": ["Relaxed in PBE0-D3(BJ), in the DFT code. On 33 measured gas-phase bond lengths, PBE0-D3(BJ) is off by a mean of 0.009 Å (0.5%), and passes the marks that were set beforehand."], "members": [{"member": "RhI3", "PBE0-D3(BJ)": 2.46}, {"member": "RhI2", "PBE0-D3(BJ)": 2.517}, {"member": "RhI", "PBE0-D3(BJ)": 2.549}]}]}